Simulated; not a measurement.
{"formula": "C18H12N4", "space_group": "P-1", "property": "orbital make-up of the electronic states", "method": {"name": "r²SCAN+rVV10, with Löwdin's projections of the states", "program": "our DFT code", "known_error": "In our tests on 61 crystals, our DFT code and VASP agreed within 0.05 eV on a centre and 1 point on a share nine times in ten, but another choice of orbitals often changes a share by 10 to 60% of itself, and typically moves a centre by 0.1 eV, or by 0.3 for an early metal's d and 0.7 for a metal's p."}, "notes": ["Our DFT code projects the states on free atoms' orbitals, made orthogonal by Löwdin's method, and our own script averages over energy, so counts and shares are approximate.", "A shell's centre is the mean energy of the middle 80% of its filled states, over all its element's atoms, and its marks are the means around their 10% and 90% points. Its count includes its share of the bonds, so a formally empty shell has one too.", "Energies are from the valence-band top, and states are counted down to −12 eV. A shell may have gaps between its marks, so its centre is a mean and needn't be a level. Weight in a distant band can pull a mark far out, and the centre too.", "The shares of the highest filled and the lowest empty state are means over any states that are degenerate with them. Those within 0.3 eV can differ, since a flatter band nearby can outweigh that state.", "The rest of the states lies in shells that aren't named, such as most elements' outer s, or in no orbital, as between the atoms."], "caution": "Some of these results are doubtful; see the notes after them.", "structure": {"cell": {"a": 6.332, "b": 7.511, "c": 8.005, "alpha": 104.23, "beta": 92.85, "gamma": 104.63}, "sites": [["C", "2i", 0.0171, 0.2025, 0.4027], ["C", "2i", 0.0511, 0.9285, 0.495], ["C", "2i", 0.1911, 0.311, 0.9309], ["C", "2i", 0.2711, 0.4343, 0.8304], ["C", "2i", 0.2769, 0.157, 0.9307], ["C", "2i", 0.3054, 0.776, 0.3809], ["C", "2i", 0.4377, 0.4045, 0.7304], ["C", "2i", 0.4419, 0.1255, 0.8298], ["C", "2i", 0.4755, 0.7502, 0.2717], ["H", "2i", 0.0627, 0.3342, 1.0112], ["H", "2i", 0.2034, 0.5528, 0.8291], ["H", "2i", 0.2125, 0.0618, 1.0097], ["H", "2i", 0.2563, 0.6706, 0.4549], ["H", "2i", 0.505, 0.502, 0.6542], ["H", "2i", 0.4925, 0.9954, 0.1743], ["N", "2i", 0.0567, 0.316, 0.3254], ["N", "2i", 0.2134, 0.913, 0.39]], "relaxed_in": "r²SCAN+rVV10", "starting_structure": "a measured one from the Crystallography Open Database"}, "values": {"filled_shells": {"C 2p": {"electrons_per_atom": 2.7, "centre_eV": -5.07, "lower_mark_eV": -9.8, "upper_mark_eV": -1.4}, "H 1s": {"electrons_per_atom": 0.7, "centre_eV": -5.97, "lower_mark_eV": -10.0, "upper_mark_eV": -2.9}, "N 2p": {"electrons_per_atom": 3.5, "centre_eV": -3.78, "lower_mark_eV": -7.6, "upper_mark_eV": -1.5}}, "shares_within_0.3_eV_of_the_valence_band_top_percent": {"C 2p": 77, "N 2p": 22, "the rest": 1}, "shares_within_0.3_eV_of_the_conduction_band_bottom_percent": {"C 2p": 86, "N 2p": 13, "the rest": 2}, "shares_of_the_highest_filled_state_percent": {"C 2p": 76, "N 2p": 23, "the rest": 1}, "shares_of_the_lowest_empty_state_percent": {"C 2p": 85, "N 2p": 13, "the rest": 2}}, "ground_state": {"method": "r²SCAN+rVV10", "program": "our DFT code", "energy_above_hull_meV_per_atom": 289, "magnetic_order": "none"}, "notes_on_the_results": {"notes": ["What a shell has below the lowest energy that is counted, as in the 2s bands of N, O and F, is left out, so its count can be short. That limit may run through a band here, so the marks and centres of H 1s may depend on it.", "The remaining notes are on the crystal's structure and ground state.", "Its volume ends 7% smaller than in the measured structure from which it began. The calculation leaves out thermal and zero-point expansion.", "In our tests on crystals of molecules, so narrow a gap in r²SCAN+rVV10 was typically 25 to 40% narrower than HSE06's, which may itself be too narrow."]}, "run_times": {"this_property": ["Our DFT code, r²SCAN+rVV10 single point with density of states (34 atoms, 4×4×4 k-mesh, 576-point k-mesh for the density of states): 70 s on 16 vCPUs (AMD EPYC)."]}}